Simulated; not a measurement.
{"material": "amorphous SiO₂/largely crystalline HfO₂ with an oxide layer of 50% Ba and 50% Yb", "family": "dipole layers between amorphous silica and largely crystalline hafnia", "design": {"dopant": "Ba", "codopant": "Yb", "share": 50}, "added_cations_1e14_per_cm2": {"Ba": 3.63, "Yb": 3.63}, "method": "Learned potentials made this structure. NEP89 quenched the two films, and PET-MAD relaxed them, and then, with every mass set to 25 u, melted the middle of the stack at 5000 K, held it at 3200 K for 4.5 ps, cooled it to 1400 K in 9 ps and then to 100 K, and relaxed it. r²SCAN in VASP at 420 eV (PAW, Γ point, dipole correction) then relaxed it for up to 12 steps, towards 0.12 eV/Å. Atoms tagged 0 stayed where the potentials put them, and those tagged 2 moved as one body. A threshold shift is the vacuum step of a blank, which is the same stack with a layer of HfO₂, less this stack's. The learned potential is poor for open 4f shells, so it melted Lu in place of Yb, and only the DFT relaxation tells the two apart. There Yb is trivalent, with its 4f electrons held in the core, so their levels are left out of the gap. Our DFT code has no PAW file of Eu, Gd or Yb with 4f in the core, so VASP calculated these cells. The undoped ones are our DFT code's.", "check_against_measurements": "This method missed its check: for six elements, differences between mean shifts were 0.32 V off, where 0.25 was allowed and predicting no change gives 0.44. That supports a large change's direction, and not its size. The other quantities are unchecked. No measured shift was compared for Ba. No measured shift was compared for Yb.", "limits": "There is no silicon channel, gate metal or fixed charge, and the layer was put at the interface by hand. The potentials have no explicit long-range electrostatics. PET-MAD's energies favour large dipoles more than r²SCAN's do, so it probably exaggerates differences between layers. The slab's free faces can set its gap. The melt's height is fixed by an assumed volume for each oxide, which the added thickness mostly repeats.", "note": "This is one small glass. Its step scatters from glass to glass by 0.6 to 1.2 V, depending on the layer, so only the mean of many is a prediction. A state's shares are of its weight inside VASP's PAW spheres, and another division would give other shares.", "zero_of_the_shifts": "The blank only adds HfO₂ to HfO₂, which should shift nothing, yet its vacuum step lies 0.26 ± 0.05 V from that of the stack with no layer, for an unknown cause. So the zero of these shifts is unsure by about that much, and those from the blank were mostly more negative than the measured ones.", "threshold_shift_of_all_cells_V": {"mean": -0.922, "standard_error": 0.08, "cells": 127, "mean_from_the_stack_with_no_layer": -0.654}, "r2SCAN": {"vacuum_step_hafnia_less_silica_eV": -1.691, "slab_gap_eV": 3.766, "highest_filled_state_shares": {"O": 0.93, "Si": 0.0, "Hf": 0.06, "Yb": 0.01, "Ba": 0.0}, "lowest_empty_state_shares": {"O": 0.19, "Si": 0.0, "Hf": 0.81, "Yb": 0.01, "Ba": 0.0}, "threshold_shift_V": 0.6, "largest_force_left_eV_per_angstrom": 0.537, "dopants": {"Ba": {"effective_coordination_number": 5.67, "oxygen_bond_angstrom": 2.739, "share_of_its_oxygens_on_Si": 0.26, "share_of_its_oxygens_on_Hf": 0.74}, "Yb": {"effective_coordination_number": 4.69, "oxygen_bond_angstrom": 2.149, "share_of_its_oxygens_on_Si": 0.37, "share_of_its_oxygens_on_Hf": 0.63}}, "Si_O_Si_bridges": 43, "oxygens_on_one_Si": 10, "O_O_bonds": 0}, "structure_from_the_learned_potentials": {"cell_angstrom": [10.5, 10.5, 30.0], "elements": "O O O Si O O Si Si O O O O O O Si O O Si Si O O O Si O O Si Si Si Si O O O Si Si O O O O O O O O O Si O Si O O O O O O Si Si Si O Si O Si O Si O O Si O Si Si O O O O O O O Hf Hf O O O Hf O O O Hf O Hf Hf O O O O Hf O Hf O O Hf O Hf O Hf O O Hf O Hf O O O O O O Hf O O O O Hf Hf Hf O O O O O Hf O Hf O O O Hf Hf Hf O O Hf O Hf O O O O O O Yb Yb O Ba O O Ba O O O Yb O Yb Ba O O Ba", "tags": "010101000100110001111001111100000010100001110011001100111000000011110011212111122111122221111111211112222122122221112211222111121211211221221121111111111111111111", "positions_angstrom": [[1.491, 1.993, 9.09], [2.269, 4.018, 10.565], [9.067, 2.102, 5.584], [3.959, 6.423, 12.322], [9.126, 8.83, 7.742], [2.629, 5.502, 12.679], [10.117, 4.784, 8.466], [3.852, 3.66, 6.753], [1.049, 8.034, 7.809], [3.55, 0.392, 13.028], [8.272, 7.332, 5.742], [5.706, 0.946, 8.311], [7.156, 1.874, 10.354], [0.322, 10.139, 9.258], [5.2, 6.271, 7.368], [8.322, 10.027, 5.547], [3.523, 3.583, 8.313], [0.595, 1.027, 10.009], [2.008, 4.12, 12.149], [0.4, 4.156, 12.457], [7.641, 7.696, 11.039], [2.605, 4.09, 5.841], [10.39, 8.672, 8.744], [1.389, 0.73, 11.39], [9.314, 6.154, 12.147], [8.473, 2.015, 11.392], [6.728, 9.001, 10.848], [9.65, 4.664, 11.59], [1.323, 4.971, 6.215], [8.034, 4.657, 5.938], [4.728, 7.453, 6.362], [4.507, 6.543, 8.815], [7.152, 0.854, 9.062], [3.943, 8.838, 6.658], [3.537, 7.359, 10.971], [4.949, 4.838, 6.663], [10.017, 4.773, 10.042], [9.481, 3.463, 7.762], [6.614, 1.457, 5.865], [8.233, 0.871, 7.843], [0.058, 4.29, 5.476], [7.538, 9.984, 9.833], [2.492, 2.761, 12.89], [4.126, 7.922, 9.532], [1.112, 4.947, 7.844], [1.286, 8.006, 6.196], [9.719, 1.813, 10.364], [3.832, 1.915, 10.322], [4.82, 10.1, 6.231], [6.773, 6.34, 7.629], [8.413, 3.622, 11.833], [10.097, 7.795, 10.095], [9.26, 3.594, 6.145], [5.319, 1.043, 6.721], [2.818, 2.853, 9.558], [1.075, 0.722, 13.882], [2.171, 1.156, 12.753], [9.29, 6.03, 7.826], [9.034, 8.709, 6.117], [0.013, 8.662, 5.468], [8.076, 6.075, 6.745], [2.578, 8.879, 5.808], [1.52, 6.485, 5.718], [8.101, 0.973, 6.22], [5.363, 8.836, 9.996], [4.242, 7.51, 15.179], [9.207, 7.65, 11.453], [9.59, 8.716, 12.604], [3.565, 8.89, 8.237], [4.25, 2.17, 6.325], [6.309, 9.706, 12.21], [8.746, 1.042, 12.633], [6.769, 5.582, 23.826], [6.513, 4.051, 20.478], [4.057, 5.819, 23.926], [0.852, 3.648, 17.232], [0.794, 5.477, 16.392], [0.627, 8.841, 17.892], [0.184, 7.565, 20.614], [4.173, 1.916, 23.965], [8.081, 0.468, 23.968], [0.881, 10.498, 20.454], [9.054, 3.35, 19.825], [8.752, 7.633, 20.436], [8.08, 9.014, 19.133], [6.838, 7.51, 23.139], [1.275, 3.775, 22.356], [5.135, 7.532, 24.358], [10.355, 3.699, 23.945], [2.874, 7.707, 21.066], [6.259, 9.874, 17.405], [9.825, 10.291, 13.827], [5.117, 3.477, 15.254], [9.39, 9.41, 16.95], [8.298, 1.348, 21.531], [0.115, 2.233, 16.093], [9.431, 9.29, 23.761], [2.823, 3.234, 16.993], [9.975, 1.677, 19.9], [4.295, 4.592, 18.787], [7.121, 0.407, 18.722], [7.897, 8.268, 24.532], [8.184, 6.392, 21.994], [9.047, 5.319, 23.519], [5.564, 2.166, 22.532], [1.585, 8.72, 19.66], [2.587, 2.326, 22.883], [4.767, 5.606, 22.111], [9.16, 4.024, 17.306], [2.203, 5.232, 23.362], [2.852, 0.208, 24.125], [8.356, 9.223, 22.05], [6.259, 4.088, 22.377], [1.003, 2.464, 18.905], [2.424, 4.452, 20.785], [3.231, 9.793, 19.014], [10.13, 6.979, 24.005], [4.046, 9.146, 23.595], [3.619, 5.938, 20.039], [4.549, 9.154, 20.317], [4.504, 3.866, 24.44], [5.365, 0.227, 24.085], [7.892, 3.506, 23.424], [6.041, 1.984, 12.931], [5.194, 7.429, 19.546], [8.568, 2.388, 16.273], [8.093, 6.277, 19.156], [9.258, 2.011, 23.302], [7.063, 2.286, 17.812], [0.079, 0.562, 23.912], [7.98, 3.483, 14.804], [4.497, 4.513, 16.726], [6.701, 0.326, 22.459], [7.624, 4.328, 18.802], [8.436, 7.794, 16.628], [2.75, 7.56, 23.821], [1.56, 0.43, 22.392], [5.876, 0.257, 20.314], [1.167, 7.037, 22.614], [5.672, 8.98, 22.192], [0.28, 2.066, 21.81], [10.469, 5.337, 22.034], [0.709, 9.006, 22.728], [3.405, 10.124, 21.798], [5.758, 7.727, 15.634], [6.197, 3.861, 13.551], [1.784, 7.265, 16.74], [3.637, 6.148, 15.922], [5.948, 10.369, 14.701], [8.58, 0.303, 15.468], [9.158, 0.693, 18.231], [9.074, 5.831, 15.171], [5.237, 5.456, 12.369], [6.382, 5.269, 17.299], [0.093, 9.128, 15.372], [5.044, 0.901, 11.596], [2.395, 6.889, 18.694], [6.606, 7.487, 17.693], [3.527, 2.348, 19.638], [4.056, 7.492, 13.566], [3.219, 8.637, 15.779], [2.209, 0.468, 16.238]]}, "structure_after_r2SCAN": {"cell_angstrom": [10.5, 10.5, 30.0], "elements": "O O O Si O O Si Si O O O O O O Si O O Si Si O O O Si O O Si Si Si Si O O O Si Si O O O O O O O O O Si O Si O O O O O O Si Si Si O Si O Si O Si O O Si O Si Si O O O O O O O Hf Hf O O O Hf O O O Hf O Hf Hf O O O O Hf O Hf O O Hf O Hf O Hf O O Hf O Hf O O O O O O Hf O O O O Hf Hf Hf O O O O O Hf O Hf O O O Hf Hf Hf O O Hf O Hf O O O O O O Yb Yb O Ba O O Ba O O O Yb O Yb Ba O O Ba", "tags": "010101000100110001111001111100000010100001110011001100111000000011110011212111122111122221111111211112222122122221112211222111121211211221221121111111111111111111", "positions_angstrom": [[1.491, 1.993, 9.09], [2.248, 4.059, 10.551], [9.067, 2.102, 5.584], [3.692, 6.686, 12.249], [9.126, 8.83, 7.742], [2.495, 5.613, 12.634], [10.117, 4.784, 8.466], [3.852, 3.66, 6.753], [1.049, 8.034, 7.809], [3.524, 0.522, 12.987], [8.272, 7.332, 5.742], [5.706, 0.946, 8.311], [7.123, 1.923, 10.314], [0.313, 10.151, 9.256], [5.2, 6.271, 7.368], [8.322, 10.027, 5.547], [3.523, 3.583, 8.313], [0.558, 1.052, 9.994], [1.94, 4.195, 12.126], [0.337, 4.155, 12.411], [7.624, 7.784, 11.175], [2.605, 4.09, 5.841], [10.39, 8.672, 8.744], [1.29, 0.8, 11.422], [9.353, 6.266, 12.169], [8.441, 2.152, 11.317], [6.664, 9.046, 10.912], [9.617, 4.771, 11.583], [1.323, 4.971, 6.215], [8.034, 4.657, 5.938], [4.728, 7.453, 6.362], [4.507, 6.543, 8.815], [7.152, 0.854, 9.062], [3.943, 8.838, 6.658], [3.231, 7.453, 10.831], [4.949, 4.838, 6.663], [10.016, 4.854, 10.037], [9.481, 3.463, 7.762], [6.614, 1.457, 5.865], [8.233, 0.871, 7.843], [0.058, 4.29, 5.476], [7.466, 9.98, 9.836], [2.453, 2.861, 12.901], [4.061, 7.923, 9.511], [1.112, 4.947, 7.844], [1.286, 8.006, 6.196], [9.679, 1.859, 10.304], [3.784, 1.936, 10.309], [4.82, 10.1, 6.231], [6.773, 6.34, 7.629], [8.351, 3.753, 11.712], [10.066, 7.832, 10.1], [9.26, 3.594, 6.145], [5.319, 1.043, 6.721], [2.787, 2.887, 9.551], [1.01, 0.902, 13.906], [2.128, 1.25, 12.744], [9.29, 6.03, 7.826], [9.034, 8.709, 6.117], [0.013, 8.662, 5.468], [8.076, 6.075, 6.745], [2.578, 8.879, 5.808], [1.52, 6.485, 5.718], [8.101, 0.973, 6.22], [5.308, 8.736, 10.112], [3.785, 8.179, 14.968], [9.214, 7.765, 11.481], [9.596, 8.885, 12.584], [3.565, 8.89, 8.237], [4.25, 2.17, 6.325], [6.287, 9.866, 12.224], [8.625, 1.204, 12.586], [6.352, 6.614, 23.585], [6.139, 5.038, 20.248], [3.64, 6.851, 23.685], [0.569, 4.526, 17.056], [0.387, 6.345, 16.294], [0.309, 9.884, 17.707], [-0.198, 8.58, 20.393], [3.757, 2.948, 23.724], [7.664, 1.499, 23.727], [0.484, 11.51, 20.238], [8.722, 4.351, 19.699], [8.38, 8.57, 20.196], [7.809, 9.986, 18.88], [6.422, 8.541, 22.898], [0.858, 4.807, 22.115], [4.718, 8.564, 24.118], [9.938, 4.731, 23.704], [2.515, 8.762, 20.855], [5.783, 10.811, 17.311], [9.76, 10.524, 13.761], [4.833, 4.215, 15.17], [9.01, 10.205, 16.894], [7.893, 2.354, 21.295], [-0.068, 3.07, 15.93], [9.014, 10.322, 23.52], [2.54, 4.072, 16.895], [9.61, 2.652, 19.693], [3.91, 5.614, 18.598], [6.744, 1.343, 18.557], [7.481, 9.299, 24.291], [7.767, 7.424, 21.754], [8.63, 6.351, 23.278], [5.147, 3.198, 22.291], [1.22, 9.735, 19.452], [2.171, 3.358, 22.642], [4.35, 6.638, 21.87], [8.87, 4.794, 17.138], [1.786, 6.264, 23.122], [2.435, 1.24, 23.884], [7.939, 10.255, 21.809], [5.842, 5.12, 22.136], [0.649, 3.47, 18.784], [2.007, 5.511, 20.573], [2.852, 10.824, 18.796], [9.713, 8.011, 23.764], [3.63, 10.178, 23.354], [3.205, 6.966, 19.808], [4.156, 10.169, 20.102], [4.087, 4.898, 24.199], [4.948, 1.259, 23.844], [7.475, 4.538, 23.183], [5.846, 2.327, 12.934], [4.808, 8.432, 19.366], [8.407, 3.119, 16.144], [7.741, 7.205, 18.922], [8.842, 3.043, 23.061], [6.744, 3.191, 17.676], [-0.338, 1.593, 23.672], [7.768, 4.148, 14.653], [4.173, 5.337, 16.574], [6.284, 1.358, 22.218], [7.304, 5.204, 18.601], [7.822, 8.772, 16.423], [2.333, 8.591, 23.58], [1.144, 1.462, 22.151], [5.492, 1.265, 20.115], [0.75, 8.069, 22.373], [5.255, 10.012, 21.951], [-0.126, 3.088, 21.59], [10.049, 6.372, 21.805], [0.292, 10.038, 22.487], [3.001, 11.182, 21.551], [5.287, 8.424, 15.475], [5.966, 4.265, 13.456], [1.285, 8.219, 16.49], [3.178, 6.894, 15.834], [5.953, 10.821, 14.657], [8.575, 0.985, 15.349], [8.794, 1.654, 18.009], [8.617, 6.673, 15.111], [5.079, 5.895, 12.3], [6.06, 6.114, 17.112], [-0.354, 9.337, 15.339], [5.061, 1.078, 11.594], [1.979, 7.922, 18.506], [6.116, 8.283, 17.527], [3.194, 3.373, 19.547], [3.633, 7.856, 13.389], [2.8, 9.38, 15.463], [2.194, 1.411, 16.187]]}, "run_times": ["melt and quench of 2 cells with the learned potential PET-MAD, 64 runs (162 atoms): 2,030 to 5,521 s each on 4 vCPUs (AMD EPYC, Intel Xeon).", "r²SCAN relaxation in VASP, 128 runs (162 atoms): 865 to 6,816 s each on 16 vCPUs (AMD EPYC, Intel Xeon).", "HSE06 single point in VASP, 4 runs (162 atoms): 1,138 to 2,024 s each on 16 vCPUs (AMD EPYC, Intel Xeon)."]}